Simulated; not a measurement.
{"material": "amorphous SiO₂/largely crystalline HfO₂ with an oxide layer of Pr", "family": "dipole layers between amorphous silica and largely crystalline hafnia", "design": {"dopant": "Pr", "codopant": null, "share": 50}, "added_cations_1e14_per_cm2": {"Pr": 7.26}, "method": "Learned potentials made this structure. NEP89 quenched the two films, and PET-MAD relaxed them, and then, with every mass set to 25 u, melted the middle of the stack at 5000 K, held it at 3200 K for 4.5 ps, cooled it to 1400 K in 9 ps and then to 100 K, and relaxed it. r²SCAN in our DFT code at 500 eV (PAW, Γ point, dipole correction) then relaxed it for up to 12 steps, towards 0.12 eV/Å. Atoms tagged 0 stayed where the potentials put them, and those tagged 2 moved as one body. The undoped stacks' and crystalline oxides' values were calculated beforehand in our DFT code, with the same PAW files. A threshold shift is the vacuum step of a blank, which is the same stack with a layer of HfO₂, less this stack's. The learned potential is poor for open 4f shells, so it melted La in place of Pr, and only the DFT relaxation tells the two apart. There Pr is trivalent, with its 4f electrons held in the core, so their levels are left out of the gap.", "check_against_measurements": "This method missed its check: for six elements, differences between mean shifts were 0.32 V off, where 0.25 was allowed and predicting no change gives 0.44. That supports a large change's direction, and not its size. The other quantities are unchecked. No measured shift was compared for Pr.", "limits": "There is no silicon channel, gate metal or fixed charge, and the layer was put at the interface by hand. The potentials have no explicit long-range electrostatics. PET-MAD's energies favour large dipoles more than r²SCAN's do, so it probably exaggerates differences between layers. The slab's free faces can set its gap. The melt's height is fixed by an assumed volume for each oxide, which the added thickness mostly repeats.", "note": "This is one small glass. Its step scatters from glass to glass by 0.6 to 1.2 V, depending on the layer, so only the mean of many is a prediction. A state's shares are as our DFT code divides it among the atoms, and another division would give other shares.", "caution": "Some of these results are doubtful; see the notes after them.", "zero_of_the_shifts": "The blank only adds HfO₂ to HfO₂, which should shift nothing, yet its vacuum step lies 0.26 ± 0.05 V from that of the stack with no layer, for an unknown cause. So the zero of these shifts is unsure by about that much, and those from the blank were mostly more negative than the measured ones.", "threshold_shift_of_all_cells_V": {"mean": -0.682, "standard_error": 0.071, "cells": 128, "mean_from_the_stack_with_no_layer": -0.417}, "r2SCAN": {"vacuum_step_hafnia_less_silica_eV": 0.467, "slab_gap_eV": 0.418, "highest_filled_state_shares": {"Si": 0.0, "O": 0.95, "Hf": 0.05, "Pr": 0.0}, "lowest_empty_state_shares": {"Si": 0.6, "O": 0.4, "Hf": 0.0, "Pr": 0.0}, "threshold_shift_V": -2.384, "largest_force_left_eV_per_angstrom": 0.105, "dopants": {"Pr": {"effective_coordination_number": 5.97, "oxygen_bond_angstrom": 2.436, "share_of_its_oxygens_on_Si": 0.49, "share_of_its_oxygens_on_Hf": 0.59}}, "Si_O_Si_bridges": 41, "oxygens_on_one_Si": 13, "O_O_bonds": 0}, "structure_from_the_learned_potentials": {"cell_angstrom": [10.5, 10.5, 29.0], "elements": "Si Si O O Si O Si O O O O O Si O O O Si O O O O Si O O Si O O O O O Si O O O O O O Si O O Si O O O Si O O O O O O Si O Si O O O Si O Si Si O Si Si Si Si Si O Si O Si O O O O Hf O Hf O O Hf O O Hf Hf Hf O Hf Hf O Hf O O O O O O O O Hf Hf O O O Hf Hf O Hf O O O O O Hf O O Hf Hf O O O Hf O O O O O Hf O O O Hf Hf O O O O Hf Hf Hf O O O O Pr O Pr O Pr Pr Pr Pr O O O O O O O Pr O O Pr O", "tags": "11101100101010010100111100111001100011101110011100100000011110100000011022212222111112112111122221212221221222112112221111211121112221221121212111111111111111111111", "positions_angstrom": [[9.39, 8.788, 10.919], [10.276, 4.631, 11.293], [9.535, 7.605, 9.835], [8.092, 8.083, 7.571], [0.169, 2.762, 8.916], [6.716, 6.08, 19.702], [3.524, 4.917, 7.597], [3.116, 3.634, 6.652], [2.669, 8.86, 10.214], [4.098, 6.416, 5.105], [0.382, 9.269, 11.295], [0.769, 2.7, 5.676], [9.221, 8.212, 13.938], [2.774, 8.664, 6.075], [2.64, 6.227, 7.238], [7.244, 1.718, 9.743], [5.498, 5.743, 5.737], [0.364, 4.055, 9.881], [1.29, 6.825, 5.149], [4.812, 10.078, 5.669], [0.81, 5.818, 11.737], [4.805, 2.421, 13.968], [8.757, 8.525, 12.377], [3.874, 0.696, 10.468], [6.309, 0.128, 5.863], [5.06, 5.32, 7.244], [2.178, 7.729, 12.646], [3.568, 2.662, 14.946], [3.421, 4.495, 9.113], [6.863, 2.955, 7.306], [2.055, 2.389, 6.632], [4.598, 1.007, 13.049], [2.268, 7.722, 15.953], [10.346, 6.828, 7.49], [1.585, 2.335, 8.19], [8.13, 5.674, 8.584], [8.568, 9.982, 10.213], [5.644, 7.924, 11.184], [2.5, 10.216, 12.492], [6.619, 6.899, 5.681], [8.555, 1.056, 10.565], [4.516, 6.822, 11.422], [6.296, 2.111, 14.552], [3.594, 10.123, 8.104], [2.75, 7.057, 5.844], [6.373, 4.534, 10.56], [8.759, 5.232, 11.1], [5.256, 8.98, 9.939], [6.418, 1.572, 5.104], [9.166, 7.465, 5.249], [8.192, 1.322, 12.09], [3.431, 10.082, 6.498], [10.021, 4.987, 5.739], [7.791, 7.989, 5.964], [2.642, 0.963, 6.134], [6.151, 4.342, 5.13], [6.517, 0.387, 7.448], [1.204, 6.499, 13.174], [0.049, 7.308, 13.936], [3.89, 9.773, 9.65], [3.347, 1.057, 11.982], [9.66, 3.036, 7.659], [7.448, 5.627, 10.135], [9.029, 7.041, 8.41], [10.364, 6.546, 5.879], [6.956, 3.012, 5.673], [6.589, 1.735, 8.334], [8.534, 3.008, 5.277], [9.867, 3.431, 6.084], [2.521, 2.402, 12.123], [1.91, 8.973, 11.62], [7.341, 9.453, 5.411], [6.019, 7.355, 23.89], [8.411, 9.104, 21.883], [3.212, 0.354, 23.837], [2.68, 5.797, 16.101], [5.69, 2.105, 22.079], [9.828, 0.351, 22.368], [6.018, 0.355, 23.89], [3.162, 9.106, 21.88], [6.361, 6.555, 15.212], [7.445, 0.539, 16.364], [5.118, 1.563, 17.837], [5.494, 2.089, 19.693], [0.348, 4.101, 17.919], [7.163, 9.104, 23.467], [4.48, 3.81, 20.188], [8.752, 2.035, 19.723], [4.577, 7.355, 22.363], [4.452, 7.283, 20.24], [3.306, 9.116, 19.737], [9.296, 9.655, 14.686], [5.974, 8.689, 15.589], [5.69, 5.604, 22.078], [3.161, 2.106, 21.881], [0.77, 0.352, 23.893], [3.161, 5.608, 21.881], [4.45, 8.807, 18.113], [8.46, 3.856, 23.842], [8.532, 5.612, 19.703], [1.915, 5.602, 23.468], [6.019, 3.856, 23.892], [0.44, 9.103, 22.08], [6.445, 5.931, 17.017], [7.164, 5.604, 23.468], [1.914, 2.102, 23.468], [9.016, 4.98, 17.844], [7.164, 2.104, 23.468], [0.769, 3.853, 23.896], [3.21, 3.855, 23.836], [9.374, 7.454, 19.951], [7.147, 3.134, 19.088], [8.411, 2.106, 21.884], [5.582, 7.06, 18.466], [8.034, 7.358, 14.504], [3.211, 7.355, 23.839], [9.827, 7.352, 22.368], [4.578, 3.856, 22.364], [4.434, 0.342, 20.252], [9.591, 3.866, 20.228], [6.933, 8.645, 18.378], [3.013, 5.567, 19.758], [0.439, 5.603, 22.081], [1.594, 3.564, 16.433], [2.012, 7.381, 19.605], [9.704, 0.325, 20.286], [0.438, 2.103, 22.083], [5.826, 10.1, 17.158], [1.677, 4.2, 19.345], [3.821, 5.849, 17.888], [0.771, 7.352, 23.893], [1.916, 9.101, 23.467], [9.827, 3.852, 22.369], [2.029, 10.024, 18.546], [8.46, 7.355, 23.843], [8.46, 0.353, 23.841], [4.37, 6.426, 14.952], [8.396, 9.367, 19.595], [4.578, 0.356, 22.365], [9.553, 0.651, 16.306], [5.689, 9.106, 22.077], [4.211, 0.009, 15.942], [8.411, 5.607, 21.883], [9.45, 9.716, 17.87], [7.528, 3.615, 12.8], [7.125, 4.759, 14.685], [7.418, 3.378, 16.566], [5.835, 8.79, 12.548], [7.022, 10.377, 13.887], [1.064, 2.753, 14.247], [2.789, 1.385, 17.091], [0.747, 8.158, 17.817], [9.219, 2.365, 15.211], [7.195, 0.608, 19.628], [0.985, 0.776, 15.734], [9.892, 1.685, 9.875], [0.984, 5.906, 17.239], [10.085, 3.618, 12.51], [5.104, 3.569, 12.859], [3.764, 8.771, 14.567], [1.864, 5.385, 14.116], [6.977, 7.138, 10.569], [3.876, 4.703, 11.257], [9.712, 2.18, 17.899]]}, "structure_after_r2SCAN": {"cell_angstrom": [10.5, 10.5, 29.0], "elements": "Si Si O O Si O Si O O O O O Si O O O Si O O O O Si O O Si O O O O O Si O O O O O O Si O O Si O O O Si O O O O O O Si O Si O O O Si O Si Si O Si Si Si Si Si O Si O Si O O O O Hf O Hf O O Hf O O Hf Hf Hf O Hf Hf O Hf O O O O O O O O Hf Hf O O O Hf Hf O Hf O O O O O Hf O O Hf Hf O O O Hf O O O O O Hf O O O Hf Hf O O O O Hf Hf Hf O O O O Pr O Pr O Pr Pr Pr Pr O O O O O O O Pr O O Pr O", "tags": "11101100101010010100111100111001100011101110011100100000011110100000011022212222111112112111122221212221221222112112221111211121112221221121212111111111111111111111", "positions_angstrom": [[9.457, 8.767, 10.876], [10.33, 4.674, 11.211], [9.592, 7.574, 9.814], [8.092, 8.083, 7.571], [0.176, 2.768, 8.902], [7.016, 6.115, 19.419], [3.524, 4.917, 7.597], [3.116, 3.634, 6.652], [2.693, 8.882, 10.174], [4.098, 6.416, 5.105], [0.425, 9.305, 11.286], [0.769, 2.7, 5.676], [9.388, 8.233, 13.839], [2.774, 8.664, 6.075], [2.64, 6.227, 7.238], [7.222, 1.647, 9.736], [5.498, 5.743, 5.737], [0.365, 4.099, 9.786], [1.29, 6.825, 5.149], [4.812, 10.078, 5.669], [0.84, 5.89, 11.602], [5.016, 2.398, 13.874], [8.793, 8.43, 12.296], [4.038, 0.677, 10.402], [6.309, 0.128, 5.863], [5.06, 5.32, 7.244], [2.243, 7.769, 12.602], [3.755, 2.69, 14.804], [3.427, 4.448, 9.091], [6.863, 2.955, 7.306], [2.055, 2.389, 6.632], [4.784, 0.989, 12.951], [2.384, 7.634, 15.705], [10.346, 6.828, 7.49], [1.585, 2.335, 8.19], [8.13, 5.674, 8.584], [8.632, 9.926, 10.101], [5.64, 7.844, 11.137], [2.624, 10.244, 12.424], [6.619, 6.899, 5.681], [8.591, 0.98, 10.512], [4.484, 6.772, 11.32], [6.498, 2.099, 14.471], [3.594, 10.123, 8.104], [2.75, 7.057, 5.844], [6.393, 4.42, 10.41], [8.768, 5.17, 11.074], [5.298, 8.9, 9.87], [6.418, 1.572, 5.104], [9.166, 7.465, 5.249], [8.269, 1.182, 12.043], [3.431, 10.082, 6.498], [10.021, 4.987, 5.739], [7.791, 7.989, 5.964], [2.642, 0.963, 6.134], [6.151, 4.342, 5.13], [6.517, 0.387, 7.448], [1.312, 6.484, 13.053], [0.115, 7.193, 13.841], [3.952, 9.734, 9.626], [3.516, 1.048, 11.917], [9.66, 3.036, 7.659], [7.454, 5.559, 10.114], [9.029, 7.041, 8.41], [10.364, 6.546, 5.879], [6.956, 3.012, 5.673], [6.589, 1.735, 8.334], [8.534, 3.008, 5.277], [9.867, 3.431, 6.084], [2.709, 2.411, 12.017], [1.961, 9.009, 11.592], [7.341, 9.453, 5.411], [6.349, 7.319, 23.571], [8.741, 9.068, 21.564], [3.541, 0.318, 23.518], [2.88, 5.72, 15.916], [6.02, 2.069, 21.76], [10.158, 0.315, 22.049], [6.348, 0.319, 23.571], [3.492, 9.069, 21.561], [6.543, 6.539, 14.997], [7.668, 0.407, 16.098], [5.38, 1.634, 17.552], [5.777, 2.099, 19.415], [0.607, 4.075, 17.778], [7.493, 9.068, 23.148], [4.792, 3.806, 19.886], [9.03, 2.001, 19.438], [4.907, 7.318, 22.044], [4.736, 7.253, 19.936], [3.569, 9.096, 19.446], [9.586, 9.738, 14.394], [6.078, 8.652, 15.425], [6.02, 5.568, 21.759], [3.491, 2.07, 21.562], [1.099, 0.315, 23.574], [3.491, 5.572, 21.562], [4.664, 8.743, 17.808], [8.789, 3.819, 23.523], [8.804, 5.6, 19.411], [2.245, 5.566, 23.149], [6.348, 3.82, 23.573], [0.77, 9.067, 21.761], [6.653, 5.841, 16.765], [7.494, 5.568, 23.149], [2.244, 2.066, 23.149], [9.264, 4.96, 17.551], [7.494, 2.067, 23.149], [1.099, 3.816, 23.577], [3.54, 3.818, 23.517], [9.681, 7.432, 19.587], [7.439, 3.162, 18.864], [8.741, 2.069, 21.565], [5.835, 7.045, 18.194], [8.207, 7.559, 14.604], [3.541, 7.319, 23.52], [10.157, 7.316, 22.049], [4.908, 3.819, 22.045], [4.764, 0.3, 19.917], [9.944, 3.842, 19.872], [7.157, 8.647, 18.125], [3.252, 5.546, 19.472], [0.769, 5.566, 21.762], [1.826, 3.612, 16.233], [2.287, 7.389, 19.369], [9.99, 0.294, 19.962], [0.768, 2.067, 21.764], [6.022, 10.12, 16.99], [2.037, 4.056, 19.122], [4.082, 5.805, 17.616], [1.101, 7.316, 23.574], [2.246, 9.065, 23.148], [10.157, 3.816, 22.05], [2.315, 10.045, 18.26], [8.79, 7.319, 23.524], [8.79, 0.317, 23.522], [4.545, 6.36, 14.77], [8.676, 9.336, 19.278], [4.908, 0.32, 22.046], [9.775, 0.659, 16.035], [6.019, 9.069, 21.758], [4.43, 0.044, 15.728], [8.741, 5.57, 21.564], [9.716, 9.686, 17.554], [7.777, 3.45, 12.773], [7.445, 4.84, 14.456], [7.688, 3.456, 16.405], [5.822, 8.69, 12.509], [7.146, 10.293, 13.83], [1.241, 2.783, 14.089], [3.022, 1.43, 16.877], [1.01, 8.161, 17.591], [9.372, 2.377, 14.928], [7.484, 0.595, 19.262], [1.206, 0.837, 15.477], [9.893, 1.681, 9.837], [1.277, 5.874, 17.21], [10.246, 3.606, 12.384], [5.344, 3.529, 12.765], [3.935, 8.724, 14.428], [2.024, 5.321, 13.892], [6.983, 7.055, 10.568], [4.031, 4.605, 11.235], [9.933, 2.171, 17.593]]}, "notes_on_the_results": {"known_limit": "Where our DFT code holds a lanthanide's 4f shell in the core, it uses pslibrary's PAW files with an added f projector. That projector was set by agreement with VASP, so a repeat in VASP isn't wholly independent. "}, "run_times": ["melt and quench of 2 cells with the learned potential PET-MAD, 64 runs (164 atoms): 1,977 to 4,476 s each on 4 vCPUs (AMD EPYC, Intel Xeon).", "r²SCAN relaxation in our DFT code, 128 runs (164 atoms): 141 to 1,120 s each on 16 vCPUs (AMD EPYC, Intel Xeon).", "HSE06 single point in our DFT code, 4 runs (164 atoms): 504 to 854 s each on 16 vCPUs (AMD EPYC, Intel Xeon)."]}